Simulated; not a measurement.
{"formula": "Pb3SnTe4", "space_group": "Pmn2_1", "property": "electronic permittivity and Born charges", "method": {"name": "HSE06 perturbation theory, with the ions held, on the structure from r²SCAN+rVV10", "program": "dft", "known_error": "In our tests of HSE06 on 19 crystals without moments, the electronic permittivity was typically 2% from the measured one, and at worst 35% too low."}, "notes": ["The structure's stability wasn't tested in HSE06.", "The remaining notes are on the crystal's structure and ground state.", "The ground state's two gaps alone don't show whether spin–orbit coupling has inverted the bands.", "Without spin–orbit coupling, the gap in r²SCAN+rVV10 of a compound of Pb, Bi or Po can be far wider than the real one, as it is in PbTe and Bi₂Te₃.", "With spin–orbit coupling a gap in r²SCAN+rVV10 is usually too narrow, unless the bands are inverted, so it needn't be nearer the real one than the gap without."], "caution": "Some of these results are doubtful; see the notes after them.", "values": {"electronic_permittivity": null, "refractive_index": null, "principal_refractive_indices": null, "birefringence": null, "reflectance_below_the_gap": null, "electronic_polarisability_Å3_per_formula_unit": null, "electronic_permittivity_tensor": null, "born_charges_e": null}, "structure": {"cell": {"a": 8.939, "b": 10.896, "c": 6.515}, "sites": [["Pb", "2a", 0, 0.1804, 0], ["Pb", "4b", 0.2262, 0.6602, 0.0023], ["Sn", "2a", 0, 0.8448, 0.514], ["Te", "2a", 0, 0.1789, 0.4941], ["Te", "2a", 0, 0.8781, 0.9784], ["Te", "4b", 0.2256, 0.6465, 0.493]], "relaxed_in": "r²SCAN+rVV10", "starting_structure": "a calculated one from the Alexandria database"}, "ground_state": {"method": "r²SCAN+rVV10", "program": "dft", "energy_above_hull_meV_per_atom": 155, "magnetic_order": "none"}, "notes_on_the_results": {"notes": ["Those differ slightly, which adds to the error of any difference between the runs, and can by itself fail a check.", "The numbers that follow are only as calculated, and are too unsure to count as results. The response to a field didn't converge with the k-points of our usual mesh, and no finer one was run.", "Electronic permittivity ε∞, with the ions held: 9.04 along a, 10.75 along b and 15.58 along c, with a mean of 11.79. Well below the gap and above the vibrations, the mean gives a refractive index of 3.434, and the birefringence is 0.941.", "Born charges in e, as means over directions: Pb1 +3.64 (principal values +2.14, +3.32 and +5.47), Pb2 +3.54 (principal values +2.07, +3.14 and +5.40), Sn +2.96 (principal values +1.61, +2.17 and +5.10), Te1 −3.06 (principal values −5.31, −2.51 and −1.36), Te2 −3.83 (principal values −5.29, −3.94 and −2.25), Te3 −3.40 (principal values −5.32, −2.70 and −2.16).", "Where the gap without exact exchange is narrow or closed, as it is here, HSE06's electronic permittivity can be far off.", "Spin–orbit coupling may invert the bands, and these values, which leave it out, could then be far off.", "The remaining notes are on the crystal's structure and ground state.", "Another structure of this formula, one from the Materials Project in space group P4/mmm, lies 151 meV per atom below the crystal."]}, "run_times": {"this_property": ["HSE06 single point (16 atoms, 18 k-points): 36 s on 16 vCPUs (AMD EPYC).", "HSE06 DFPT permittivity and Born charges with their ground state (16 atoms, 18 k-points): 41 min on 32 vCPUs (Intel Xeon).", "r²SCAN DFPT permittivity and Born charges with their ground state (16 atoms, 18 k-points): 3.2 min on 16 vCPUs (AMD EPYC).", "r²SCAN DFPT permittivity and Born charges with their ground state (16 atoms, 54 k-points, 250-point k-mesh for the density and further k-points of its own for the field's response): 11 min on 16 vCPUs (AMD EPYC).", "Together these used 26 vCPU-hours."]}}